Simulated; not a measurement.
{"material": "amorphous Si₄₈B₂₇N₂₅ at 2.576 g/cm³", "nominal_atomic_percent": {"B": 27.0, "N": 25.0, "Si": 48.0}, "how_its_cells_were_made": "Learned potentials (NEPs) cooled 6 melts of about 100 atoms (starting temperature 3300 to 3600 K) at 7.4 to 120 K/ps, at the stated density. Of several coolings of each, the amorphous one of lowest energy was annealed by the learned potential PET-MAD. The amorphous ones were 5 from NEP89. VASP, in r²SCAN+rVV10 without spin, then relaxed each glass's atoms at 0 K. Springs hindered gas molecules from forming while it was hot. The density is an input. So fast a quench leaves far more dangling bonds than a real film has, and the composition may really crystallise or unmix.", "remarks": ["Some of these results are doubtful; see the notes after them."], "cell": "Number 2 of 5. One cell's values scatter about the glass's.", "atoms_in_the_cell": {"B": 27, "N": 25, "Si": 48}, "structure": {"method": "A learned potential's quench, last relaxed in r²SCAN+rVV10 by our DFT code.", "cubic_cell_side_angstrom": 10.866, "positions_angstrom": {"B": [[6.24, 6.66, 5.79], [6.9, 4.54, 4.84], [9.01, 1.05, 2.89], [5.2, 9.73, 10.1], [4.7, 5.43, 4.27], [3.72, 10.6, 1.87], [3.41, 4.19, 2.62], [10.21, 8.13, 6.69], [5.74, 0.03, 5.7], [10.1, 9.81, 6.79], [8.45, 7.97, 10.32], [5.92, 4.14, 2.56], [1.09, 4.28, 10.15], [9.57, 6.74, 10.26], [4.57, 8.18, 0.04], [8.14, 9.32, 9.42], [7.95, 8.16, 5.5], [5.55, 8.8, 6.78], [9.06, 9.9, 8.08], [10.42, 4.61, 4.69], [3.56, 9.34, 10.01], [2.51, 4.92, 6.89], [6.73, 10.28, 9.88], [2.34, 3.19, 10.69], [2.64, 1.79, 9.74], [0.27, 10.31, 5.69], [3.31, 9.06, 1.05]], "N": [[6.17, 1.45, 5.73], [5.73, 10.24, 6.94], [7.2, 5.59, 5.76], [9.14, 7.43, 6.03], [3.16, 8.45, 4.4], [7.75, 3.41, 4.59], [4.93, 6.43, 5.25], [7.98, 0.72, 3.87], [5.82, 4.65, 3.9], [2.36, 6.18, 5.96], [9.61, 5.1, 3.57], [5.56, 10.2, 4.44], [3.41, 5.14, 3.68], [4.2, 8.26, 7.05], [1.0, 6.81, 3.61], [6.6, 9.73, 1.99], [8.88, 1.89, 6.51], [7.28, 4.0, 2.01], [9.52, 2.4, 2.76], [8.01, 8.75, 4.18], [9.83, 4.52, 5.98], [2.35, 8.15, 1.68], [6.63, 8.0, 6.22], [0.93, 4.22, 4.51], [4.66, 3.93, 1.9]], "Si": [[9.91, 10.3, 2.06], [2.9, 1.52, 5.23], [0.38, 10.07, 0.21], [7.92, 5.0, 0.74], [10.22, 3.02, 6.81], [2.62, 0.04, 0.04], [1.78, 8.33, 3.33], [1.85, 6.89, 0.55], [0.67, 10.35, 3.73], [9.0, 8.28, 2.76], [4.82, 2.45, 6.11], [10.4, 6.4, 2.76], [7.73, 1.86, 5.17], [6.46, 8.06, 9.74], [2.91, 8.99, 8.06], [4.38, 9.33, 3.52], [2.48, 0.92, 2.99], [10.64, 5.4, 0.58], [8.78, 5.78, 6.5], [1.83, 5.51, 8.72], [5.6, 8.19, 1.89], [9.41, 2.02, 10.47], [3.58, 7.38, 5.73], [5.88, 2.89, 9.85], [7.62, 7.21, 1.19], [5.66, 10.86, 1.07], [10.37, 3.59, 9.06], [1.91, 5.6, 4.41], [7.18, 1.3, 10.84], [8.29, 0.78, 7.7], [10.54, 2.97, 1.44], [4.42, 4.35, 7.33], [10.22, 0.18, 9.26], [5.49, 6.06, 8.7], [7.17, 4.68, 9.46], [1.98, 2.98, 1.83], [9.14, 5.53, 8.72], [3.84, 6.24, 10.35], [1.24, 1.23, 8.47], [1.53, 3.3, 5.92], [0.95, 7.6, 7.93], [4.19, 3.93, 0.22], [0.26, 7.96, 10.1], [4.22, 2.04, 8.48], [8.55, 3.77, 3.16], [1.96, 10.78, 6.71], [6.02, 0.5, 8.27], [7.07, 10.11, 3.61]]}}, "density": {"method": "It's an input.", "g_per_cm3": 2.58}, "pressure": {"method": "The static pressure at that density, in r²SCAN+rVV10 by our DFT code.", "known_error": "It was within 1.5 GPa of VASP's in 19 films. It depends on the quench, and isn't a prediction of a deposited film's stress.", "gpa": 2.3}, "thermal_conductivity": {"method": "Calculated by the harmonic theory of Allen and Feldman, in r²SCAN+rVV10 without spin, by our plane-wave PAW DFT code. That relaxed the cell's atoms again at its volume, to 0.003 eV/Å, and found its force constants by perturbation theory, at 500 eV and the k-point (¼, ¼, ¼). They were interpolated to 4×4×4 wavevectors. The long-ranged forces of the Born charges are left out in this cell, where the filled and empty levels at that k-point, which may be a defect's, lie within 0.5 eV, and the levels there are smeared by 0.05 eV. A mode's diffusivity sums its couplings to the others by the heat flux, and we gave that sum's delta function a Gaussian's standard deviation of 1.5 meV, which is four spacings of the lower half of the modes. The modes have Bose–Einstein statistics, and the structure is frozen at every temperature. Anharmonicity, the long free paths of sound waves, any electrons' heat and a film's interfaces are left out.", "known_error": "It failed its check, and can read far too low. For 17 films of silicon nitride, silicon and carbon at room temperature, it gave a median 0.7 of the measured value, and 0.4 to 1.0 for eight in ten. It told them apart no better than one constant does. Hydrogenated silicon came out at a third of the measured value, and a bulk diamond-like carbon at under a tenth. Three carbon films read 0.8 to 1.5 at room temperature, and 0.4 to 0.9 at 100 K.", "cautions": ["Some of these results are doubtful; see the notes after them."], "at_300_k_w_per_m_k": 0.856, "along_x_y_and_z_at_300_k_w_per_m_k": [0.954, 0.879, 0.737], "by_temperature_w_per_m_k": {"100 K": 0.426, "150 K": 0.607, "200 K": 0.726, "250 K": 0.804, "300 K": 0.856, "400 K": 0.92, "500 K": 0.954, "600 K": 0.975}, "notes_on_the_results": {"cautions": ["In this cell, halving or doubling the Gaussian changes the value at 100 K by 12%."]}}, "notes_on_the_results": {"remarks": ["1 of the 6 melts ended with crystallites or stacked layers, and is left out."]}, "run_times": ["r²SCAN+rVV10 relaxation, perturbation theory and Allen–Feldman sums in our DFT code (100 atoms): 476 s on 16 vCPUs (AMD EPYC)."]}